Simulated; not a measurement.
{"formula": "Ti4NiRh3", "space_group": "P4/mmm", "property": "electric field gradients and quadrupole couplings", "method": {"name": "r²SCAN", "program": "our DFT code", "known_error": "In our tests on 74 crystals, 83 quadrupole couplings of various elements lay typically 10% from the measured ones, and within 25% four times in five, though small ones can be far off."}, "notes": ["The gradients are for atoms at rest. Vzz is the tensor's principal value of largest size. A coupling is the size of eQVzz/h, for the isotope's tabulated quadrupole moment Q (Stone, IAEA, INDC(NDS)-0833, 2021). A site's number counts its element's sites in the structure's order.", "The gradient at Ni is less sure than the known error says. In our repeats of gradients over 0.3 × 10²¹ V/m² that passed our other checks, our DFT code's and VASP's sizes differed by over a quarter at 17 of 48 sites of Ni and 12 of 44 of Ir, against 4% of all others."], "caution": "Some of these results are doubtful; see the notes after them.", "values": {"sites": {"Ti1": {"Vzz_1e21_V_per_m2": -0.38, "asymmetry": 0.0, "Vzz_axis": "along c", "isotope": "49Ti", "quadrupole_coupling_size_MHz": 2.29, "highest_NQR_line_MHz": 0.49}, "Ti2": {"Vzz_1e21_V_per_m2": -0.49, "asymmetry": 0.0, "Vzz_axis": "along c", "isotope": "49Ti", "quadrupole_coupling_size_MHz": 2.9, "highest_NQR_line_MHz": 0.621}, "Ni": {"Vzz_1e21_V_per_m2": 2.13, "asymmetry": 0.0, "isotope": "61Ni", "quadrupole_coupling_size_MHz": 8.35, "highest_NQR_line_MHz": 4.17}, "Rh1": {"Vzz_1e21_V_per_m2": 2.6, "asymmetry": 0.0}, "Rh2": {"Vzz_1e21_V_per_m2": 1.33, "asymmetry": 0.0}}}, "structure": {"cell": {"a": 2.965, "c": 13.084}, "sites": [["Ti", "2g", 0, 0, 0.1162], ["Ti", "2g", 0, 0, 0.3716], ["Ni", "1c", 0.5, 0.5, 0], ["Rh", "1d", 0.5, 0.5, 0.5], ["Rh", "2h", 0.5, 0.5, 0.2419]], "relaxed_in": "r²SCAN", "starting_structure": "a calculated one from the Alexandria database"}, "ground_state": {"method": "r²SCAN", "program": "our DFT code", "energy_above_hull_meV_per_atom": 43, "magnetic_order": "none"}, "notes_on_the_results": {"notes": ["At Ni, Rh1 and Rh2, a coarser mesh of k-points may change the gradient by up to a quarter, or by 0.04 × 10²¹ V/m² where it is small."]}, "run_times": {"this_property": ["Our DFT code, r²SCAN single point with electric field gradients (8 atoms, 3,528 k-points): 21 s on 16 vCPUs (AMD EPYC).", "Our DFT code, r²SCAN single point with electric field gradients (8 atoms, 1,734 k-points): 37 s on 4 vCPUs (AMD EPYC).", "Together these used 8.1 vCPU-minutes."]}}